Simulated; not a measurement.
{"step": "Ga• + H₂ → Ga–H + H", "site": "a dangling bond on Ga, backed by three As", "place": "1.2 Å into the In₀.₅Ga₀.₅As from interface 1, the upper (110) face of In₀.₅Ga₀.₅As under Al₂O₃", "stack": "Al₂O₃ on In₀.₅Ga₀.₅As(110)", "series": ["a molecule that passivates one dangling bond and frees an H atom (at H110, a dangling bond on Ga, backed by three As) in a stack of Al₂O₃ on In₀.₅Ga₀.₅As(110), by the molecule", "the step X• + H₂ → X–H + H (X is the site's own atom), at the dangling bonds in a stack of Al₂O₃ on In₀.₅Ga₀.₅As(110)"], "model": "The clean cell has 262 atoms and is 11.8 × 12.5 Å in the plane. It repeats 18 Å of In₀.₅Ga₀.₅As and 12 Å of amorphous Al₂O₃, with no vacuum. The cell is a periodic stack of 18 Å of In₀.₅Ga₀.₅As(110), at its own r²SCAN lattice in the plane, and 12 Å of amorphous Al₂O₃, of about 3.2 g/cm³. The alloy is ordered, with In and Ga in alternate (110) planes, and Ga in the outer ones. The channel's two faces have 8 Ga–O, 4 As–Al, 2 Ga–H and 2 As–H bonds. The film has just enough oxygen to close every shell. The learned potentials NEP89 and PET-MAD melted the film and cooled it over about 110 ps, with restraints that kept the faces' chosen bonds, the layers and a small dipole, and kept it from crystallising. It was chosen from several such quenches for a clean gap and a weak field in the channel, in r²SCAN. r²SCAN made and undid 12 defects in it, to let it settle, and relaxed its atoms and its period. A real interface has many local structures, and this is only one model. Its faces' As was allowed to bond to the film's metal but not to O, which sets a large dipole. Six As and two Ga atoms there are threefold. In HSE06 the film's bands, and probably its defects' levels with them, lie 1.5 eV lower against the channel than on a cation-terminated (001) face, and the barrier for electrons is 1.2 eV in place of 2.8. Measured barriers are nearer the latter.", "method": "Plane-wave PAW DFT in our DFT code, with waves that fade out about a cutoff of 510 eV and end at 561, the one k-point (¼, ¼, ¼) and 0.01 eV of Gaussian smearing. A model of springs sketched routes for this step, with its possible partners and the sides from which they meet. A learned potential followed those, and proposed 2 routes. The meta-GGA r²SCAN took a single point at each one's top, and relaxed the ends of each, with all atoms free in a fixed lattice. It ran a climbing-image nudged elastic band of five inner images on 1 of them. That path dipped under an end, so it was run again from the dip. The screened hybrid HSE06 then relaxed that route's ends and band again. The values in the double range-separated hybrid HISS and the long-range corrected hybrid LC-ωPBE are single points on HSE06's structures. The values in r²SCAN+rVV10 and the GGA RPBE are single points on r²SCAN's structures. The periodic images of each stage's fitted dipole are removed by this study's own model of layered dielectrics. Every functional's start, top and end were solved with a search for lower electronic states. This is one step at one site of one model, and another mechanism can be lower. The energies have no vibrations, tunnelling or temperature.", "known_errors": "Against 10 measured activation energies of H₂'s reaction with dangling bonds and of the H's loss, with zero-point terms, HSE06 was 0.35 eV off on average (16% of their size). That missed our marks, but beat predicting no change between like cases. The others' mean misses were: HISS 0.36 eV (17%), r²SCAN 0.39 eV (18%). At the Si and Ge of a channel, its barriers counted from H₂ in the gas were on average 0.33 eV too low (21%), and its energies to free an H atom 0.48 eV too high (18%). Some of the measured barriers count from H₂ dissolved in the oxide, which could move that first error by 0.1 eV (6%) either way. Those are all in Si, SiGe, SiC or SiO₂, and no other material's, passivant's or step's energy was checked. In 162 cases drawn at random, a wider search from another seed found a top over 0.1 eV lower in r²SCAN for 11, by up to 1.05 eV (65% of its barrier). In 124 cases, VASP's r²SCAN barrier on the same structures differed by 0.01 eV on average (0.9%). A site alone was relaxed once from the clean stack's structure, with no search for lower forms. ", "notes": ["In HSE06 and r²SCAN the H that is given off ends bonded to As105, and not as a free atom.", "In HSE06, HISS, r²SCAN, r²SCAN+rVV10 and RPBE the end has an electron in the stack's own bands, or on atoms further from the site. Its energy then may depend on this thin cell, so no barrier or reaction energy uses it.", "In LC-ωPBE the end has spin or a change of bonds elsewhere in the stack. Its energy then depends on this thin cell, so no barrier or reaction energy uses it.", "In RPBE the top has an electron in the stack's own bands, or on atoms further from the site. Its energy then may depend on this thin cell, so no barrier or reaction energy uses it."], "conventions": "The reaction energy is the end's less the start's. Each is this route's own local minimum, with the reactants or the products side by side, and their lowest form can lie well under it. Atoms keep their numbers in the clean stack, but for added ones and the site's own H, which follow those, and z runs across the layers. Each near atom is given in one periodic image, so a bond may cross the cell's edge. An IAO charge is an atom's charge in our DFT code's intrinsic atomic orbitals.", "bonds_in_HSE06": {"broken": ["H263–H264"], "formed": ["Ga100–H263", "As105–H264", "Al204–H263"]}, "barrier_eV": {"HSE06": 0.69, "HISS": 0.85, "LC-ωPBE": 1.17, "r²SCAN": 0.58, "r²SCAN+rVV10": 0.58}, "eV over the neutral dangling bond alone and H₂ in the gas": {"start": {"HSE06": 0.26, "HISS": 0.22, "LC-ωPBE": 0.22, "r²SCAN": 0.2, "r²SCAN+rVV10": 0.1, "RPBE": 0.51}, "top": {"HSE06": 0.94, "HISS": 1.07, "LC-ωPBE": 1.38, "r²SCAN": 0.79, "r²SCAN+rVV10": 0.69}}, "eV over the neutral passivated site alone and a free H atom": {"start": {"HSE06": -1.35, "HISS": -1.26, "LC-ωPBE": -1.1, "r²SCAN": -1.48, "r²SCAN+rVV10": -1.55, "RPBE": -1.42}, "top": {"HSE06": -0.67, "HISS": -0.41, "LC-ωPBE": 0.06, "r²SCAN": -0.9, "r²SCAN+rVV10": -0.97}}, "reaction_energy_between_the_separated_parts_eV": {"HSE06": 1.61, "HISS": 1.47, "LC-ωPBE": 1.32, "r²SCAN": 1.69, "r²SCAN+rVV10": 1.66, "RPBE": 1.93}, "agreement_of_the_functionals": {"spread_of_the_barrier": "0.59 eV, or 86% of HSE06's barrier"}, "paths": {"HSE06": {"distance_along_it_angstrom": [0.0, 1.02, 2.09, 3.31, 4.22, 5.32, 6.28], "uncorrected_energy_eV": [0.0, 0.07, 0.69, -0.14, -0.29, -0.34, -0.42], "lengths_angstrom": {"Ga100–H263": [2.5, 2.36, 1.9, 1.59, 1.59, 1.6, 1.69], "As105–H264": [2.69, 2.54, 1.92, 1.51, 1.51, 1.5, 1.51], "Al204–H263": [4.12, 3.81, 3.82, 3.25, 3.13, 2.46, 1.9], "H263–H264": [0.75, 0.76, 1.0, 2.42, 3.2, 4.06, 4.48]}}, "r²SCAN": {"distance_along_it_angstrom": [0.0, 1.15, 2.02, 3.16, 4.19, 5.15, 6.13], "uncorrected_energy_eV": [0.0, 0.11, 0.58, -0.15, -0.3, -0.34, -0.42], "lengths_angstrom": {"Ga100–H263": [2.47, 2.3, 1.89, 1.59, 1.58, 1.59, 1.68], "As105–H264": [2.71, 2.51, 1.92, 1.52, 1.51, 1.51, 1.5], "Al204–H263": [4.08, 3.81, 3.82, 3.29, 3.06, 2.52, 1.91], "H263–H264": [0.75, 0.77, 1.0, 2.36, 3.22, 4.06, 4.49]}}}, "hydrogen's_vibrations_in_r²SCAN": {"moving_atoms_with_all_others_held": ["H263", "H264"], "harmonic_modes_per_cm": {"start": [224, 328, 429, 502, 607, 4128], "top": ["555i", 487, 764, 881, 1027, 1167], "end": [526, 571, 651, 777, 1595, 2232], "H₂ in the gas": [4437]}, "zero_point_energy_to_add_eV": {"barrier": {"H": -0.117, "D": -0.083}, "top_over_H₂_in_the_gas": {"H": -0.01, "D": 0.0}, "reverse_barrier": {"H": -0.126, "D": -0.089}, "reaction_energy": {"H": 0.008, "D": 0.006}}}, "rates": {"about": "Estimates as (kT/h) exp(−barrier/kT), with any zero-point term above, and with no entropy or tunnelling. They are for atoms that already lie as at that end, so the supply of a reactant isn't in them. A barrier under 0.15 eV has none, nor has a path with no top between its ends, or an end that is held or that lies over a dip. The isotope ratio is from the harmonic partition functions of the modes above. An error of 0.1 eV is a factor of 18 at 125 °C, and of 6 at 400 °C.", "forward at 125 °C": {"log10_per_second": {"HSE06": 5.7, "HISS": 3.6, "LC-ωPBE": -0.4, "r²SCAN": 7.1, "r²SCAN+rVV10": 7.1}, "spread_in_decades": 7.5, "rate_over_that_with_D_for_every_moving_H": 4.4}, "forward at 400 °C": {"log10_per_second": {"HSE06": 8.9, "HISS": 7.7, "LC-ωPBE": 5.3, "r²SCAN": 9.7, "r²SCAN+rVV10": 9.7}, "spread_in_decades": 4.4, "rate_over_that_with_D_for_every_moving_H": 2.8}}, "electrons_in_HSE06": {"gap of In₀.₅Ga₀.₅As, eV": 0.52, "start": {"iao_charges": {"H263": -0.01, "H264": 0.03, "Ga100": -0.04}, "hirshfeld_spins": {"Ga100": 0.34, "As102": 0.12, "Al204": 0.06}, "localised orbitals over the valence edge of In₀.₅Ga₀.₅As": [{"eV": 0.43, "spin": "up", "filling": 1.0, "largest_shares": {"Ga100": 0.28, "As102": 0.12, "As89": 0.05, "As99": 0.05}}]}, "top": {"iao_charges": {"H263": -0.1, "H264": 0.04, "Ga100": 0.07}, "hirshfeld_spins": {"Ga104": 0.23, "Ga100": 0.1, "As93": 0.09, "As103": 0.05}, "localised orbitals over the valence edge of In₀.₅Ga₀.₅As": [{"eV": 0.71, "spin": "up", "filling": 1.0, "largest_shares": {"Ga104": 0.19, "As93": 0.08, "Ga100": 0.06, "As105": 0.05}}]}, "end": {"iao_charges": {"H263": -0.2, "H264": 0.01, "Ga100": 0.16}, "hirshfeld_spins": {"Ga104": 0.2, "In91": 0.06, "As103": 0.06, "As105": 0.05}}}, "ends_in_HSE06": {"start": [{"atom": "H263", "bonds_angstrom": {"H264": 0.755}}, {"atom": "H264", "bonds_angstrom": {"H263": 0.755}}, {"atom": "Ga100", "bonds_angstrom": {"As102": 2.479, "As89": 2.48, "As99": 2.547}, "bond_angles_degrees": [105.0, 106.6, 128.0]}], "end": [{"atom": "H263", "bonds_angstrom": {"Ga100": 1.69, "Al204": 1.902}, "bond_angles_degrees": [143.9]}, {"atom": "H264", "bonds_angstrom": {"As105": 1.506}}, {"atom": "Ga100", "bonds_angstrom": {"H263": 1.69, "As102": 2.437, "As89": 2.462, "As99": 2.541}, "bond_angles_degrees": [91.0, 105.3, 108.5, 110.4, 111.7, 128.4]}]}, "near_atoms_in_HSE06_angstrom": {"start": {"H264": [-0.48, 0.58, 0.39], "H263": [-1.15, 0.27, 0.24], "As105": [2.1, 1.1, -0.19], "O217": [0.55, 0.24, 2.52], "Ga100": [-2.84, -1.28, -0.76], "In94": [0.48, 1.06, -2.31], "Al210": [-0.87, -0.7, 2.75], "O203": [-0.59, -2.25, 1.92], "As89": [-1.21, -1.02, -2.61], "Ga106": [3.21, -1.07, -0.69], "O262": [2.31, -1.44, 2.07], "O244": [-2.53, -0.06, 2.61], "Al125": [0.58, 1.82, 3.19], "O109": [-2.36, 2.59, 1.31], "Al168": [2.36, -0.13, 3.17], "Al153": [-3.65, 1.27, 1.7], "As99": [-4.08, 0.94, -0.66], "Ga98": [-2.93, 3.1, -0.58], "Al204": [-1.9, -3.43, 1.87], "O199": [2.31, 1.66, 3.52], "As102": [-4.54, -3.05, -0.46], "Al172": [-3.84, -1.23, 2.91], "O111": [-2.17, -4.71, 0.68], "O124": [-3.46, -2.97, 2.71], "O231": [-4.95, -0.15, 2.15], "Ga101": [-3.16, -4.98, -0.94]}, "top, those over 0.1 Å from the start": {"H264": [0.0, 0.0, 0.0], "H263": [-0.93, -0.37, 0.01], "As105": [1.7, 0.84, -0.27], "Ga100": [-2.49, -0.87, -0.95], "In94": [0.47, 1.13, -2.54], "As89": [-1.11, -0.95, -2.92], "Ga106": [3.08, -1.16, -0.71], "As99": [-4.04, 1.07, -0.71], "Ga98": [-2.91, 3.23, -0.59], "Al204": [-1.92, -3.5, 1.96], "As102": [-4.13, -2.7, -0.45], "Ga101": [-3.06, -4.85, -0.94]}, "end, those over 0.1 Å from the start": {"H264": [1.36, 0.78, 0.56], "H263": [-2.27, -1.85, 0.6], "As105": [2.2, 0.95, -0.68], "O217": [0.56, 0.34, 2.46], "Ga100": [-3.05, -1.41, -0.84], "In94": [0.25, 0.91, -2.46], "O203": [-0.47, -2.2, 1.97], "As89": [-1.35, -1.2, -2.61], "Ga106": [3.24, -1.29, -0.77], "Al204": [-1.87, -3.31, 1.75], "As102": [-4.69, -3.18, -0.53]}}, "run_times": ["r²SCAN relaxation in our DFT code (262 atoms): 150 s on 16 vCPUs (AMD EPYC).", "r²SCAN single point with a search for lower states in our DFT code, 5 runs (261 to 263 atoms): 126 to 448 s each on 32 vCPUs (AMD EPYC, AMD EPYC 9755, Intel Xeon).", "sketches of the reaction's routes from a model of springs: 2 s on 2 vCPUs (AMD EPYC).", "searches for saddles and their ends with a learned potential, and not DFT (263 atoms): 45 s on one shared H100.", "r²SCAN single point in our DFT code, 2 runs (263 atoms): 101 to 279 s each on 32 vCPUs (AMD EPYC, Intel Xeon).", "r²SCAN relaxation of a reaction's end in our DFT code, 7 runs (261 to 263 atoms): 189 to 469 s each on 32 vCPUs (AMD EPYC, AMD EPYC 9755, Intel Xeon).", "r²SCAN elastic band in our DFT code, 2 runs (263 atoms): 3,479 to 6,687 s each on 32 vCPUs (Intel Xeon).", "HSE06 relaxation in our DFT code (262 atoms): 30 s on one H200.", "HSE06 single point with a search for lower states in our DFT code (262 atoms): 59 s on one H200.", "HSE06 relaxation of a reaction's end in our DFT code, 2 runs (263 atoms): 848 to 1,400 s each on 32 vCPUs (AMD EPYC, Intel Xeon).", "HSE06 elastic band in our DFT code (263 atoms): 15,788 s on 60 vCPUs (AMD EPYC).", "HSE06 single point with a search for lower states in our DFT code, 4 runs (261 to 263 atoms): 56 to 62 s each on one H100.", "HSE06 relaxation of a reaction's end in our DFT code (261 atoms): 37 s on one H100.", "HISS single point with a search for lower states in our DFT code, 5 runs (261 to 263 atoms): 71 to 85 s each on one H100.", "RPBE single point with a search for lower states in our DFT code, 5 runs (261 to 263 atoms): 197 to 450 s each on 32 vCPUs (AMD EPYC, Intel Xeon).", "r²SCAN+rVV10 single point with a search for lower states in our DFT code, 5 runs (261 to 263 atoms): 277 to 676 s each on 32 vCPUs (AMD EPYC, AMD EPYC 9755, Intel Xeon).", "LC-ωPBE single point with a search for lower states in our DFT code, 5 runs (261 to 263 atoms): 123 to 179 s each on one H100.", "r²SCAN displacements of hydrogen in our DFT code, 3 runs (263 atoms): 1,134 to 1,678 s each on 32 vCPUs (AMD EPYC 9755, Intel Xeon)."]}